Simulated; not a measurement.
{"property": "migration barrier of a dopant or an impurity", "host": "Mo", "host_structure": "bcc", "guest": "Si", "defect": "Si on a site of Mo, paired with a vacancy of Mo", "definition": "The highest point of the lowest path that was found on which the guest can travel without end in at least one direction, counted from the defect's lowest form (a form is a relaxed local minimum). As for diffusion in equilibrium, the path needn't pass through that form, though a guest that starts there has to get out of it first. Only paths on which the vacancy stays within 4.5 Å of the guest's site count, so the path has any way that the vacancy needs round the guest as well as their exchange. It leaves out the energy to form the vacancy.", "method": "Plane-wave PAW DFT in our DFT code, on the host's r²SCAN lattice, with the supercell fixed and all atoms free. Forms were relaxed from many starts and joined by climbing-image elastic bands, in r²SCAN at 420 eV, in 128 sites with 2×2×2 k-points. In all it took 11 relaxations and 11 bands in r²SCAN. r²SCAN's barrier is from single points on the deciding structures, at 520 eV with 4×4×4 k-points. It has no spin polarisation. There is no zero-point, thermal, spin–orbit or added dispersion term.", "known_errors": "r²SCAN missed 10 measured activation energies of solutes in Cu and Al by 0.23 eV on average (at worst 0.56 too low). No other host was checked. The search can miss a lower form or path. A second one, with other random starts and twice the effort, moved 3 of 97 barriers by over 0.1 eV. VASP, on the same structures, came within 0.02 eV of 18 r²SCAN barriers of closed-shell defects in hosts with a gap, on average, and 0.11 at worst.", "migration_barrier_eV": {"r2SCAN": 1.46}, "r2SCAN_barrier_is_for_travel": "in all three dimensions", "highest_hop_in_which_the_guest_moves": {"top_over_the_lowest_form_eV": {"r2SCAN": 0.56}, "top_over_its_own_lower_end_in_r2SCAN_as_relaxed_eV": 0.55}, "diffusion_by_thermal_vacancies": {"about": "The activation energy is the formation energy, less the binding (positive if they attract), plus the migration barrier, all in r²SCAN.", "r2SCAN_vacancy_formation_eV": 3.07, "r2SCAN_binding_of_the_lowest_pair_eV": 0.23, "r2SCAN_activation_energy_eV": 4.29}, "directions": {"about": "These are r²SCAN's as relaxed, and those by extent count from form A. Directions and planes are in the conventional cell, and stand for their equivalents, which together may span more dimensions than one path does. All but the lowest had a lighter search, and so are upper bounds.", "r2SCAN_barriers_by_extent_of_travel_eV": {"in all three dimensions": 1.39}}, "path": {"about": "Structures and energies here are r²SCAN's as relaxed, before the final single points, and energies count from form A. A letter stands for all of a form's copies by symmetry, and a hop may be taken either way. Up to five of the lowest forms are listed, with those on the path. Other atoms than those named may lie well off their sites.", "forms": {"A": {"r2SCAN_energy_eV": 0.0, "is": "Si on a site of Mo, with a site of Mo empty 2.7 Å from its own. Nearest to the guest are 13 Mo at 2.69 to 3.19 Å."}, "B": {"r2SCAN_energy_eV": 0.13, "is": "Si on a site of Mo, with a site of Mo empty 3.1 Å from its own. Nearest to the guest are 8 Mo at 2.72 to 2.75 Å and 5 Mo at 3.10 to 3.13 Å."}, "C": {"r2SCAN_energy_eV": 0.16, "is": "Si on a site of Mo, with a site of Mo empty 4.5 Å from its own. Nearest to the guest are 8 Mo at 2.73 to 2.74 Å and 6 Mo at 3.10 to 3.12 Å."}}, "hops": [{"hop": 1, "between": ["A", "B"], "largest_moves": "Mo by 2.7 Å", "r2SCAN_energies_along_it_eV": [0.0, 0.34, 1.05, 1.39, 1.28, 1.03, 0.48, 0.13], "is_the_highest": true}, {"hop": 2, "between": ["A", "A"], "largest_moves": "Si by 2.5 Å", "r2SCAN_energies_along_it_eV": [0.0, 0.15, 0.44, 0.55, 0.43, 0.16, 0.0]}], "a_sequence_of_hops_that_repeats": [1, 1, 2], "at_the_highest_saddle": "Nearest to the guest are 8 Mo at 2.66 to 2.77 Å and at least 4 Mo at 3.06 to 3.13 Å."}, "r2SCAN_as_relaxed_by_sites_in_the_supercell_eV": {"128": 1.39}, "structures": {"about": "The cells are the host's r²SCAN ones. The atoms are those within 4.5 Å of the guest, in Å from it, as r²SCAN relaxed them. The saddle needn't lie beside the lowest form.", "space_group": "Im-3m (229)", "conventional_cell_ang": [[3.151, 0.0, 0.0], [0.0, 3.151, 0.0], [0.0, 0.0, 3.151]], "supercell_ang": [[0.0, 12.605, 0.0], [12.605, 0.0, 0.0], [0.0, 0.0, -12.605]], "lowest_form": ["Si 0.00 0.00 0.00", "Mo 1.51 1.51 1.64", "Mo 1.51 -1.64 -1.51", "Mo -1.64 1.51 -1.51", "Mo 1.50 -1.64 1.64", "Mo -1.64 1.50 1.64", "Mo -1.64 -1.64 -1.50", "Mo -1.64 -1.64 1.64", "Mo 3.01 -0.05 0.05", "Mo -0.05 3.01 0.05", "Mo -0.05 -0.05 -3.01", "Mo -0.07 -3.19 0.07", "Mo -0.07 -0.07 3.19", "Mo -3.19 -0.07 0.07", "Mo 3.07 -0.06 -3.08", "Mo 3.07 3.08 0.06", "Mo -0.06 3.08 -3.08", "Mo 3.08 -3.23 0.07", "Mo 3.08 -0.07 3.23", "Mo -0.07 -3.23 -3.08", "Mo -0.07 3.08 3.23", "Mo -3.23 -0.07 -3.08", "Mo -3.23 3.08 0.07"], "highest_saddle": ["Si 0.00 0.00 0.00", "Mo 2.50 0.63 -0.63", "Mo -1.52 1.58 -1.58", "Mo -1.54 -1.58 -1.57", "Mo -1.54 1.57 1.58", "Mo -1.54 -1.58 1.58", "Mo 1.62 -1.55 1.55", "Mo 1.58 -1.63 -1.59", "Mo 1.58 1.60 1.63", "Mo 0.09 3.06 -0.03", "Mo 0.09 0.03 -3.06", "Mo -3.08 0.00 0.00", "Mo 0.03 -3.13 0.00", "Mo 0.03 0.00 3.13", "Mo -3.10 3.15 0.00", "Mo -3.10 0.00 -3.15", "Mo -3.12 0.01 3.15", "Mo -3.12 -3.15 -0.01", "Mo 0.05 -3.14 3.14", "Mo 3.19 0.01 3.10", "Mo 3.19 -3.10 -0.01", "Mo 0.05 3.16 -3.16", "Mo 0.04 -3.16 -3.16", "Mo 0.04 3.16 3.16"]}, "warnings_in_any_run_including_those_set_aside": {"cutoff_below_recommended": "The cutoff of 420 eV is below the recommended 500 eV."}, "run_times": ["a stretch of the search, which is many r²SCAN relaxations and elastic bands, in our DFT code, 3 runs (127 atoms): 850 to 6,385 s each on 32 vCPUs (AMD EPYC).", "r²SCAN single point, at the higher cutoff and on the finer mesh, in our DFT code, 5 runs (127 atoms): 301 to 351 s each on 16 vCPUs (AMD EPYC).", "r²SCAN single point, at the higher cutoff and on the finer mesh, in our DFT code, 5 runs (127 atoms): 484 to 530 s each on 32 vCPUs (AMD EPYC).", "r²SCAN relaxation and single point of a cell without the pair, in our DFT code, 3 runs (127 to 128 atoms): 394 to 460 s each on 16 vCPUs (AMD EPYC).", "r²SCAN relaxation and single point of a cell without the pair, in our DFT code, 3 runs (127 to 128 atoms): 544 to 701 s each on 32 vCPUs (AMD EPYC)."]}